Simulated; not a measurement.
{"formula": "La2NiGe3", "space_group": "Pmm2", "property": "plasma frequency and Fermi velocity", "method": {"name": "r²SCAN", "program": "The DFT code and BoltzTraP2 26.3.1", "known_error": "In our tests on 28 metals, its plasma frequencies missed the measured ones by 13% in the median and were mostly too high, most of all in the magnets Fe and FeSn, at 1.7 and 2.6 times the measured."}, "notes": ["BoltzTraP2 interpolated the bands from 1760 irreducible k-points. The sums over the Fermi surface are at 300 K, without spin–orbit coupling. The plasma frequency is Drude's, unscreened. All electrons are taken to have one mean free path λ, which isn't calculated. Correlations that make electrons heavier are left out."], "values": {"plasma_frequency_eV": 2.24, "rms_fermi_velocity_1e5_m_per_s": 3.59, "resistivity_times_mean_free_path_1e-16_ohm_m2": 39.0, "lowest_plasma_frequency_eV": 2.17, "highest_plasma_frequency_eV": 2.36, "resistivity_times_mean_free_path_along_best_axis_1e-16_ohm_m2": 37.6, "resistivity_times_mean_free_path_along_worst_axis_1e-16_ohm_m2": 41.4}, "structure": {"cell": {"a": 4.244, "b": 4.365, "c": 7.222}, "sites": [["La", "1a", 0, 0, 0], ["La", "1c", 0.5, 0, 0.4976], ["Ni", "1b", 0, 0.5, 0.3171], ["Ge", "1b", 0, 0.5, 0.6388], ["Ge", "1d", 0.5, 0.5, 0.1842], ["Ge", "1d", 0.5, 0.5, 0.8339]], "relaxed_in": "r²SCAN", "starting_structure": "a calculated one from the Alexandria database"}, "ground_state": {"method": "r²SCAN", "program": "dft", "energy_above_hull_meV_per_atom": 37, "magnetic_order": "none"}, "notes_on_the_results": {"notes": ["The plasma frequency is 2.36 eV along a, 2.18 along b and 2.17 along c, with a root mean square of 2.24. On their own k-mesh, these sums have 0.33 states per eV and atom at the Fermi level.", "The resistivity times λ is 37.6 × 10⁻¹⁶ Ω m² along a, 38.3 along b and 41.4 along c, with a harmonic mean of 39.0.", "The remaining notes are on the crystal's structure and ground state.", "The crystal lies 37 meV per atom above another structure of this formula, one built by analogy with a form of Ce₂NiGe₃, in space group P6/mmm."]}, "run_times": {"this_property": ["r²SCAN single point with band energies (6 atoms, 336 k-points, bands at 108 k-points): 48 s on 4 vCPUs (Intel Xeon).", "r²SCAN single point with band energies, 6 runs (6 atoms, 336 k-points): from 11 s (bands at 260 k-points) to 95 s (bands at 1,760 k-points) on 16 vCPUs, summing to 3.1 min.", "BoltzTraP2, band interpolation and Boltzmann transport, 4 runs (6 atoms, 4 bands): from 2 s (108 irreducible k-points) to 19 s (1,760 irreducible k-points) on 4 vCPUs (AMD EPYC), summing to 29 s.", "Together these used 54 vCPU-minutes."]}}